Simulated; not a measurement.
{"material": "amorphous Si₂Ta₂O₉ on SiGe₃", "family": "amorphous insulators on silicon, germanium and other cubic channels", "design": {"channel": "SiGe3", "host": "Ta", "guest": "Si", "share": 0.5, "nitrogen": 0}, "what": "one periodic stack of amorphous Si₂Ta₂O₉ and SiGe₃(001), with two interfaces", "formula": "Ta20Ge64O106Si44", "method": "A stack is periodic, with two abrupt interfaces on SiGe₃(001), and has no native oxide, interlayer, hydrogen or fixed charge. The insulator has just enough extra anions to take the electrons of the faces' cut bonds. The channel is an unstrained, ordered cell of eight atoms, and not a random alloy. The insulator was melted and quenched between the faces by the learned potential PET-MAD, with every mass set to 25 u, under restraints that keep the channel whole, its back bonds free of anions, the anions apart and the film unpolarised. Then r²SCAN relaxed it for up to about eight steps at one k-point, with the channel's inner planes held, and lined up the two sides by the potentials at their atoms. The insulator's edges are medians over 6 cells of the glass alone, which PET-MAD quenched and r²SCAN relaxed. They are from PBE0 with 1/ε∞ of exact exchange, in one snapshot of PET-MAD's zero-point and 300 K vibrations. The channel's edges are HSE06's at r²SCAN's lattice, with the valence edge raised as spin–orbit coupling raises r²SCAN's. The code is our DFT code, but for the channel's lattice and spin–orbit shift and the glass's ε∞, which are VASP's.", "check_against_measurements": {"summary": "This method failed its check, against internal photoemission from one group on 12 channels and photoemission from seven groups on silicon. Between channels, a change in the insulator's conduction edge over the channel's valence edge was 0.68 eV off (root mean square), where 0.5 was allowed and predicting no change gives 0.70. A change of insulator was 0.69 eV off for electrons, against 0.64, and 0.87 for holes, against 0.92. Without silica, both were about twice as far off as predicting no change. Against internal photoemission, the conduction edges of insulators other than silica lay 0.5 eV too low on silicon, on average, and 0.5 eV too high on germanium. Barriers for holes were 0.7 eV too high on average, and Al₂O₃'s and HfO₂'s on silicon 0.9 to 2.3 eV too high. Nine of the alloy channels weren't compared, SiGe among them. The channel's gap, which the barrier for electrons subtracts, is unchecked, as are the density, the permittivity and the bonds.", "properties": {}}, "caveats": ["The potential feels no long-range field, and it sets where the ions near the interface end up, and so the interface's dipole. Melting eight pairs again in r²SCAN moved their mean barriers by up to 0.7 eV, and the standard errors leave that out.", "A stack has a gap if r²SCAN gives it over 0.3 eV at its one k-point. The others are averaged in, and the mean is unsound if they are the majority.", "By our own rule, a cell is partly crystallised if its cations' strongest Bragg peak is over half a perfect crystal's. Glassy ones have 0.15 to 0.4 of it, and some lie between.", "The hybrid's gaps of these glasses can miss those of real films by about 2 eV either way. Silica's is 9.9 eV against a measured 8.9 (Afanas'ev and Stesmans, 2000)."], "this_stack": {"electron_barrier_ev": 1.677, "hole_barrier_ev": 4.263, "r2scan_gap_at_one_k_point_ev": 0.933}, "mean_of_all_stacks": {"electron_barrier_ev": 1.589, "hole_barrier_ev": 4.35, "percent_with_a_gap": 100.0}, "partly_crystallised": false, "strongest_bragg_peak_of_the_cations": 0.185, "mean_atom_of_the_channel_faces": {"bonds_to_insulator_anions": 2.125, "bonds_to_insulator_cations": 0.0, "bonds_along_the_face": 0.0, "share_with_under_four_bonds": 0.0}, "largest_force_left_ev_angstrom": 0.061, "quench_ps": 13.8, "structure_from_learned_potential": {"lattice_angstrom": [[11.229, 0.0, 0.0], [0.0, 11.229, 0.0], [0.0, 0.0, 33.344]], "sites_fractional": [["Ge", 0.0309, 0.0183, 0.4162], ["Ge", 0.2295, 0.2289, 0.4117], ["Ge", 0.9879, 0.4645, 0.4171], ["Ge", 0.2282, 0.7555, 0.4274], ["Ge", 0.5454, 0.0278, 0.4252], ["Ge", 0.7524, 0.2698, 0.4168], ["Ge", 0.5187, 0.5078, 0.426], ["Ge", 0.7222, 0.7223, 0.4154], ["Ge", 0.3804, 0.1081, 0.3804], ["Ge", 0.365, 0.6188, 0.3863], ["Ge", 0.8712, 0.1228, 0.3796], ["Ge", 0.8737, 0.6136, 0.3783], ["Si", 0.1242, 0.3706, 0.3722], ["Si", 0.1259, 0.8721, 0.3757], ["Si", 0.6232, 0.3851, 0.3762], ["Si", 0.6222, 0.8752, 0.3786], ["Si", 0.2519, 0.9945, 0.3368], ["Si", 0.2503, 0.501, 0.3378], ["Si", 0.7485, 0.9963, 0.3379], ["Si", 0.7484, 0.4998, 0.3355], ["Ge", 0.9954, 0.2451, 0.3354], ["Ge", 0.9964, 0.7475, 0.3374], ["Ge", 0.4982, 0.2488, 0.3387], ["Ge", 0.4918, 0.7482, 0.34], ["Ge", 0.1264, 0.1236, 0.2947], ["Ge", 0.3736, 0.3764, 0.2947], ["Ge", 0.1264, 0.6236, 0.2947], ["Ge", 0.3736, 0.8764, 0.2947], ["Ge", 0.6264, 0.1236, 0.2947], ["Ge", 0.8736, 0.3764, 0.2947], ["Ge", 0.6264, 0.6236, 0.2947], ["Ge", 0.8736, 0.8764, 0.2947], ["Ge", 0.0014, 0.9986, 0.2516], ["Ge", 0.2486, 0.2514, 0.2516], ["Ge", 0.0014, 0.4986, 0.2516], ["Ge", 0.2486, 0.7514, 0.2516], ["Ge", 0.5014, 0.9986, 0.2516], ["Ge", 0.7486, 0.2514, 0.2516], ["Ge", 0.5014, 0.4986, 0.2516], ["Ge", 0.7486, 0.7514, 0.2516], ["Ge", 0.3736, 0.1236, 0.2095], ["Ge", 0.3736, 0.6236, 0.2095], ["Ge", 0.8736, 0.1236, 0.2095], ["Ge", 0.8736, 0.6236, 0.2095], ["Si", 0.1264, 0.3764, 0.2095], ["Si", 0.1264, 0.8764, 0.2095], ["Si", 0.6264, 0.3764, 0.2095], ["Si", 0.6264, 0.8764, 0.2095], ["Si", 0.2486, 0.9986, 0.1684], ["Si", 0.2486, 0.4986, 0.1684], ["Si", 0.7486, 0.9986, 0.1684], ["Si", 0.7486, 0.4986, 0.1684], ["Ge", 0.0014, 0.2514, 0.1684], ["Ge", 0.0014, 0.7514, 0.1684], ["Ge", 0.5014, 0.2514, 0.1684], ["Ge", 0.5014, 0.7514, 0.1684], ["Ge", 0.1264, 0.1236, 0.1263], ["Ge", 0.3736, 0.3764, 0.1263], ["Ge", 0.1264, 0.6236, 0.1263], ["Ge", 0.3736, 0.8764, 0.1263], ["Ge", 0.6264, 0.1236, 0.1263], ["Ge", 0.8736, 0.3764, 0.1263], ["Ge", 0.6264, 0.6236, 0.1263], ["Ge", 0.8736, 0.8764, 0.1263], ["Ge", 0.0045, 0.0024, 0.082], ["Ge", 0.2505, 0.247, 0.0846], ["Ge", 0.9965, 0.5083, 0.0827], ["Ge", 0.2482, 0.7504, 0.0828], ["Ge", 0.5033, 0.004, 0.0832], ["Ge", 0.7509, 0.2499, 0.0808], ["Ge", 0.5103, 0.4995, 0.0821], ["Ge", 0.7516, 0.75, 0.082], ["Ge", 0.3723, 0.1231, 0.0409], ["Ge", 0.3817, 0.6275, 0.0423], ["Ge", 0.8851, 0.1312, 0.0377], ["Ge", 0.8573, 0.6124, 0.0362], ["Si", 0.1371, 0.3856, 0.0475], ["Si", 0.1313, 0.8798, 0.0402], ["Si", 0.6399, 0.3846, 0.0369], ["Si", 0.6408, 0.894, 0.0423], ["Si", 0.2725, 0.9817, 0.9988], ["Si", 0.2792, 0.4765, 0.0063], ["Si", 0.7882, 0.984, 0.9971], ["Si", 0.7718, 0.4324, 0.9805], ["Ge", 0.0035, 0.291, 0.0021], ["Ge", 0.9831, 0.7666, 0.0019], ["Ge", 0.4813, 0.2741, 0.0025], ["Ge", 0.4856, 0.7908, 0.0071], ["O", 0.7297, 0.6657, 0.6226], ["Si", 0.945, 0.9738, 0.4995], ["O", 0.4646, 0.2136, 0.5161], ["Si", 0.853, 0.7951, 0.8666], ["O", 0.1391, 0.738, 0.6781], ["O", 0.902, 0.2051, 0.8512], ["Ta", 0.5218, 0.9891, 0.8516], ["Si", 0.5681, 0.75, 0.5424], ["O", 0.0479, 0.0778, 0.9053], ["O", 0.8251, 0.8521, 0.6547], ["O", 0.3441, 0.255, 0.8295], ["O", 0.1987, 0.0556, 0.7155], ["O", 0.6575, 0.7089, 0.7729], ["O", 0.2141, 0.2462, 0.5142], ["O", 0.5797, 0.8921, 0.5513], ["O", 0.5083, 0.0944, 0.5897], ["O", 0.041, 0.785, 0.6066], ["O", 0.3537, 0.8603, 0.6914], ["O", 0.5639, 0.7412, 0.9623], ["Ta", 0.6395, 0.6622, 0.9224], ["O", 0.1857, 0.8123, 0.757], ["O", 0.5737, 0.8276, 0.7137], ["O", 0.5393, 0.5874, 0.7192], ["O", 0.6341, 0.1479, 0.4107], ["O", 0.611, 0.0578, 0.8913], ["O", 0.9389, 0.6391, 0.6566], ["O", 0.7416, 0.3051, 0.9586], ["O", 0.7206, 0.0466, 0.6226], ["O", 0.9125, 0.9251, 0.8686], ["O", 0.3045, 0.3171, 0.4473], ["Ta", 0.2186, 0.6987, 0.7963], ["O", 0.4621, 0.3694, 0.6866], ["Ta", 0.7705, 0.3265, 0.7505], ["Si", 0.3276, 0.3852, 0.6671], ["O", 0.9298, 0.421, 0.7471], ["O", 0.8224, 0.7698, 0.8203], ["O", 0.6104, 0.2825, 0.7637], ["O", 0.2604, 0.8051, 0.8387], ["O", 0.0682, 0.5187, 0.4595], ["O", 0.1746, 0.944, 0.6447], ["O", 0.5243, 0.9895, 0.6587], ["O", 0.3643, 0.0444, 0.8636], ["O", 0.5861, 0.4904, 0.6372], ["Si", 0.8141, 0.7098, 0.6588], ["O", 0.3768, 0.8887, 0.9847], ["O", 0.2694, 0.7043, 0.92], ["O", 0.9674, 0.0308, 0.7937], ["Ta", 0.5307, 0.0517, 0.5345], ["Si", 0.5946, 0.3684, 0.6657], ["O", 0.0561, 0.7197, 0.9559], ["Si", 0.0668, 0.6852, 0.6402], ["O", 0.0163, 0.9278, 0.4605], ["O", 0.5636, 0.0155, 0.4774], ["O", 0.1688, 0.1059, 0.5855], ["O", 0.0675, 0.6418, 0.818], ["Ta", 0.0962, 0.2013, 0.5477], ["O", 0.1535, 0.1138, 0.8356], ["Si", 0.7205, 0.825, 0.7919], ["O", 0.3065, 0.8716, 0.4536], ["Si", 0.5864, 0.0938, 0.6306], ["Ta", 0.7954, 0.2036, 0.5082], ["O", 0.121, 0.5621, 0.5371], ["O", 0.3263, 0.4434, 0.5409], ["Ta", 0.0983, 0.9444, 0.597], ["O", 0.0277, 0.0417, 0.5317], ["O", 0.2887, 0.5025, 0.6931], ["Ta", 0.0074, 0.5436, 0.8601], ["O", 0.1493, 0.2675, 0.75], ["O", 0.3691, 0.1836, 0.7435], ["Ta", 0.3626, 0.7082, 0.873], ["O", 0.0822, 0.249, 0.9583], ["O", 0.4757, 0.8343, 0.8717], ["O", 0.8891, 0.3567, 0.4346], ["O", 0.7934, 0.7928, 0.4559], ["O", 0.113, 0.5429, 0.9024], ["Si", 0.2766, 0.1576, 0.8576], ["O", 0.7799, 0.905, 0.756], ["Ta", 0.995, 0.0677, 0.8494], ["Si", 0.59, 0.6318, 0.6228], ["O", 0.1908, 0.5329, 0.7625], ["O", 0.2033, 0.5404, 0.9717], ["O", 0.4366, 0.7462, 0.5185], ["Ta", 0.6647, 0.1838, 0.9284], ["O", 0.5966, 0.2342, 0.6454], ["O", 0.8769, 0.8773, 0.9827], ["Ta", 0.4573, 0.2461, 0.7852], ["O", 0.9329, 0.2643, 0.5322], ["O", 0.8431, 0.1838, 0.7486], ["O", 0.7098, 0.2857, 0.4704], ["O", 0.6878, 0.136, 0.542], ["Si", 0.8128, 0.3217, 0.8526], ["O", 0.4157, 0.4156, 0.7739], ["Si", 0.1452, 0.1461, 0.9322], ["O", 0.167, 0.7173, 0.4797], ["Ta", 0.0815, 0.4092, 0.7694], ["O", 0.1888, 0.8613, 0.5516], ["O", 0.5443, 0.6513, 0.5771], ["O", 0.2412, 0.2076, 0.9018], ["O", 0.9162, 0.419, 0.9851], ["O", 0.253, 0.2673, 0.6803], ["O", 0.7502, 0.6739, 0.7009], ["O", 0.0144, 0.9168, 0.7183], ["Si", 0.819, 0.7524, 0.5018], ["O", 0.5216, 0.1085, 0.8098], ["Si", 0.2398, 0.1888, 0.7209], ["O", 0.3683, 0.6761, 0.7662], ["O", 0.6336, 0.9064, 0.8179], ["O", 0.9477, 0.0106, 0.6127], ["O", 0.8522, 0.0725, 0.4804], ["Si", 0.8379, 0.9924, 0.644], ["O", 0.3692, 0.9894, 0.5239], ["O", 0.7047, 0.3748, 0.6981], ["O", 0.8768, 0.4387, 0.8726], ["O", 0.0595, 0.4071, 0.8241], ["O", 0.5144, 0.7369, 0.647], ["O", 0.621, 0.6229, 0.4394], ["O", 0.7807, 0.3617, 0.8076], ["Si", 0.4897, 0.8567, 0.6753], ["O", 0.93, 0.6811, 0.8806], ["O", 0.1008, 0.3437, 0.5811], ["O", 0.5204, 0.215, 0.9529], ["O", 0.8716, 0.8723, 0.5231], ["O", 0.4806, 0.4454, 0.4733], ["Ta", 0.3714, 0.3375, 0.4991], ["O", 0.694, 0.7098, 0.5215], ["O", 0.143, 0.5797, 0.6191], ["O", 0.9298, 0.6583, 0.5027], ["Si", 0.6298, 0.6997, 0.7256], ["Si", 0.1563, 0.632, 0.9388], ["O", 0.2132, 0.0494, 0.961], ["O", 0.8545, 0.0604, 0.6864], ["Ta", 0.2012, 0.4724, 0.58], ["Ta", 0.8991, 0.0105, 0.7403], ["O", 0.5137, 0.6103, 0.8923], ["Ta", 0.187, 0.8842, 0.7028], ["O", 0.3724, 0.3822, 0.9869], ["O", 0.3139, 0.4103, 0.6203], ["Ta", 0.3889, 0.5368, 0.7381], ["O", 0.7234, 0.5374, 0.9484], ["O", 0.3183, 0.5922, 0.8374], ["O", 0.7324, 0.7754, 0.8948], ["Ta", 0.3027, 0.8462, 0.5109], ["Si", 0.0672, 0.6139, 0.496], ["O", 0.7361, 0.0576, 0.9585], ["O", 0.126, 0.1317, 0.436], ["O", 0.703, 0.2764, 0.8806]]}, "structure_after_r2scan": {"lattice_angstrom": [[11.229, 0.0, 0.0], [0.0, 11.229, 0.0], [0.0, 0.0, 33.344]], "sites_fractional": [["Ge", 0.0297, 0.0139, 0.4155], ["Ge", 0.2239, 0.2253, 0.4116], ["Ge", 0.9861, 0.4605, 0.4159], ["Ge", 0.2284, 0.7532, 0.4258], ["Ge", 0.5437, 0.0243, 0.4234], ["Ge", 0.7515, 0.2656, 0.4173], ["Ge", 0.5188, 0.5051, 0.4244], ["Ge", 0.7199, 0.7194, 0.4149], ["Ge", 0.3781, 0.1083, 0.381], ["Ge", 0.3624, 0.614, 0.3864], ["Ge", 0.8694, 0.1192, 0.3806], ["Ge", 0.8728, 0.6126, 0.3789], ["Si", 0.1229, 0.3679, 0.3719], ["Si", 0.1263, 0.8708, 0.3751], ["Si", 0.6252, 0.3819, 0.3764], ["Si", 0.6229, 0.873, 0.3784], ["Si", 0.2528, 0.9951, 0.3363], ["Si", 0.2484, 0.4985, 0.3371], ["Si", 0.7482, 0.9953, 0.3374], ["Si", 0.7481, 0.499, 0.3352], ["Ge", 0.9931, 0.2423, 0.3353], ["Ge", 0.9956, 0.7459, 0.3369], ["Ge", 0.4979, 0.248, 0.3385], ["Ge", 0.4905, 0.747, 0.3398], ["Ge", 0.1264, 0.1236, 0.2947], ["Ge", 0.3736, 0.3764, 0.2947], ["Ge", 0.1264, 0.6236, 0.2947], ["Ge", 0.3736, 0.8764, 0.2947], ["Ge", 0.6264, 0.1236, 0.2947], ["Ge", 0.8736, 0.3764, 0.2947], ["Ge", 0.6264, 0.6236, 0.2947], ["Ge", 0.8736, 0.8764, 0.2947], ["Ge", 0.0014, 0.9986, 0.2516], ["Ge", 0.2486, 0.2514, 0.2516], ["Ge", 0.0014, 0.4986, 0.2516], ["Ge", 0.2486, 0.7514, 0.2516], ["Ge", 0.5014, 0.9986, 0.2516], ["Ge", 0.7486, 0.2514, 0.2516], ["Ge", 0.5014, 0.4986, 0.2516], ["Ge", 0.7486, 0.7514, 0.2516], ["Ge", 0.3736, 0.1236, 0.2095], ["Ge", 0.3736, 0.6236, 0.2095], ["Ge", 0.8736, 0.1236, 0.2095], ["Ge", 0.8736, 0.6236, 0.2095], ["Si", 0.1264, 0.3764, 0.2095], ["Si", 0.1264, 0.8764, 0.2095], ["Si", 0.6264, 0.3764, 0.2095], ["Si", 0.6264, 0.8764, 0.2095], ["Si", 0.2486, 0.9986, 0.1684], ["Si", 0.2486, 0.4986, 0.1684], ["Si", 0.7486, 0.9986, 0.1684], ["Si", 0.7486, 0.4986, 0.1684], ["Ge", 0.0014, 0.2514, 0.1684], ["Ge", 0.0014, 0.7514, 0.1684], ["Ge", 0.5014, 0.2514, 0.1684], ["Ge", 0.5014, 0.7514, 0.1684], ["Ge", 0.1264, 0.1236, 0.1263], ["Ge", 0.3736, 0.3764, 0.1263], ["Ge", 0.1264, 0.6236, 0.1263], ["Ge", 0.3736, 0.8764, 0.1263], ["Ge", 0.6264, 0.1236, 0.1263], ["Ge", 0.8736, 0.3764, 0.1263], ["Ge", 0.6264, 0.6236, 0.1263], ["Ge", 0.8736, 0.8764, 0.1263], ["Ge", 0.0032, 0.0014, 0.0824], ["Ge", 0.2479, 0.2484, 0.085], ["Ge", 0.993, 0.5097, 0.0827], ["Ge", 0.2463, 0.7514, 0.0835], ["Ge", 0.5005, 0.005, 0.0834], ["Ge", 0.7489, 0.2495, 0.0814], ["Ge", 0.5083, 0.4999, 0.0823], ["Ge", 0.7508, 0.7499, 0.0822], ["Ge", 0.3638, 0.1197, 0.0409], ["Ge", 0.3762, 0.6257, 0.0427], ["Ge", 0.8796, 0.1271, 0.0381], ["Ge", 0.8499, 0.6093, 0.0351], ["Si", 0.1296, 0.3828, 0.0475], ["Si", 0.1253, 0.875, 0.0401], ["Si", 0.6329, 0.3787, 0.0373], ["Si", 0.6351, 0.8903, 0.0426], ["Si", 0.2646, 0.9763, 0.9994], ["Si", 0.2716, 0.4752, 0.0072], ["Si", 0.7804, 0.9793, 0.998], ["Si", 0.7617, 0.4219, 0.9815], ["Ge", 0.9981, 0.2836, 0.0025], ["Ge", 0.9763, 0.7623, 0.0023], ["Ge", 0.4721, 0.2706, 0.0036], ["Ge", 0.4802, 0.7874, 0.0077], ["O", 0.716, 0.6522, 0.6238], ["Si", 0.9443, 0.9637, 0.4989], ["O", 0.4632, 0.2029, 0.514], ["Si", 0.842, 0.7757, 0.8655], ["O", 0.1242, 0.7228, 0.677], ["O", 0.8859, 0.1857, 0.8512], ["Ta", 0.5117, 0.9769, 0.8509], ["Si", 0.5656, 0.7398, 0.5413], ["O", 0.0342, 0.0669, 0.9054], ["O", 0.8145, 0.8378, 0.6553], ["O", 0.3279, 0.2376, 0.8278], ["O", 0.1862, 0.0417, 0.7137], ["O", 0.6396, 0.7007, 0.7728], ["O", 0.2165, 0.2317, 0.5168], ["O", 0.5769, 0.8813, 0.5505], ["O", 0.4984, 0.0838, 0.5878], ["O", 0.0276, 0.7711, 0.6051], ["O", 0.3404, 0.843, 0.6902], ["O", 0.5573, 0.7372, 0.9622], ["Ta", 0.6278, 0.6503, 0.9232], ["O", 0.1738, 0.7958, 0.7552], ["O", 0.5619, 0.813, 0.7112], ["O", 0.5276, 0.5733, 0.7189], ["O", 0.6237, 0.1539, 0.4138], ["O", 0.5947, 0.0485, 0.8914], ["O", 0.9262, 0.624, 0.6555], ["O", 0.7319, 0.2945, 0.9586], ["O", 0.7069, 0.0314, 0.6237], ["O", 0.9057, 0.904, 0.8682], ["O", 0.2917, 0.3132, 0.4492], ["Ta", 0.2069, 0.6847, 0.795], ["O", 0.4486, 0.3597, 0.6864], ["Ta", 0.7572, 0.3131, 0.7502], ["Si", 0.315, 0.3721, 0.6654], ["O", 0.9155, 0.4055, 0.7467], ["O", 0.8126, 0.7531, 0.8188], ["O", 0.5959, 0.272, 0.7645], ["O", 0.249, 0.7905, 0.8369], ["O", 0.0683, 0.5085, 0.4588], ["O", 0.159, 0.9273, 0.6435], ["O", 0.5068, 0.9725, 0.6561], ["O", 0.3531, 0.0294, 0.8633], ["O", 0.5744, 0.4742, 0.6358], ["Si", 0.8023, 0.6957, 0.6594], ["O", 0.3702, 0.8845, 0.9854], ["O", 0.2546, 0.6967, 0.9181], ["O", 0.952, 0.0169, 0.7932], ["Ta", 0.5266, 0.0418, 0.5322], ["Si", 0.5808, 0.3533, 0.6649], ["O", 0.0422, 0.7118, 0.9549], ["Si", 0.0536, 0.6707, 0.6385], ["O", 0.0164, 0.9212, 0.4598], ["O", 0.557, 0.0034, 0.4762], ["O", 0.157, 0.0944, 0.5885], ["O", 0.0584, 0.6232, 0.8175], ["Ta", 0.0945, 0.1898, 0.5486], ["O", 0.1404, 0.093, 0.8353], ["Si", 0.7107, 0.8131, 0.7913], ["O", 0.3086, 0.8634, 0.4537], ["Si", 0.5719, 0.0785, 0.6292], ["Ta", 0.7933, 0.1935, 0.5086], ["O", 0.1174, 0.5566, 0.5358], ["O", 0.3236, 0.4361, 0.5397], ["Ta", 0.0861, 0.9303, 0.5945], ["O", 0.028, 0.0266, 0.5322], ["O", 0.272, 0.4866, 0.692], ["Ta", 0.0, 0.5245, 0.8601], ["O", 0.1386, 0.2544, 0.7476], ["O", 0.3577, 0.1684, 0.7412], ["Ta", 0.3521, 0.6934, 0.8721], ["O", 0.0735, 0.2393, 0.958], ["O", 0.4661, 0.8192, 0.8674], ["O", 0.8907, 0.3498, 0.4333], ["O", 0.7871, 0.7899, 0.4565], ["O", 0.1018, 0.5288, 0.9035], ["Si", 0.2632, 0.1401, 0.8567], ["O", 0.7691, 0.8881, 0.7541], ["Ta", 0.9819, 0.0499, 0.8498], ["Si", 0.5775, 0.6162, 0.6216], ["O", 0.1775, 0.5193, 0.7608], ["O", 0.1963, 0.5411, 0.9728], ["O", 0.4339, 0.7353, 0.5175], ["Ta", 0.652, 0.1749, 0.9291], ["O", 0.5795, 0.2183, 0.6456], ["O", 0.8715, 0.8754, 0.9835], ["Ta", 0.4421, 0.2303, 0.7839], ["O", 0.9315, 0.2483, 0.5336], ["O", 0.8245, 0.1685, 0.7481], ["O", 0.7137, 0.2831, 0.4716], ["O", 0.6836, 0.1225, 0.5412], ["Si", 0.8008, 0.3051, 0.8526], ["O", 0.3992, 0.4003, 0.7728], ["Si", 0.1335, 0.1346, 0.9321], ["O", 0.1636, 0.7105, 0.4778], ["Ta", 0.0696, 0.3949, 0.7676], ["O", 0.1845, 0.8475, 0.5519], ["O", 0.5392, 0.6391, 0.5755], ["O", 0.228, 0.1932, 0.9005], ["O", 0.9064, 0.4075, 0.9854], ["O", 0.243, 0.2518, 0.6777], ["O", 0.7402, 0.6602, 0.7019], ["O", 0.0038, 0.902, 0.7182], ["Si", 0.8168, 0.7437, 0.5011], ["O", 0.5046, 0.0909, 0.8074], ["Si", 0.2283, 0.1748, 0.7186], ["O", 0.3565, 0.6591, 0.7652], ["O", 0.6338, 0.9006, 0.8185], ["O", 0.9336, 0.9936, 0.6109], ["O", 0.8507, 0.0627, 0.4807], ["Si", 0.8268, 0.9777, 0.6433], ["O", 0.3643, 0.9773, 0.5243], ["O", 0.6896, 0.3591, 0.6977], ["O", 0.8712, 0.4181, 0.8726], ["O", 0.0512, 0.3897, 0.8223], ["O", 0.497, 0.7181, 0.6457], ["O", 0.6166, 0.6222, 0.4392], ["O", 0.7686, 0.3468, 0.8076], ["Si", 0.4756, 0.8401, 0.6733], ["O", 0.9187, 0.6606, 0.8788], ["O", 0.0968, 0.3364, 0.5806], ["O", 0.5089, 0.2098, 0.9536], ["O", 0.8733, 0.861, 0.5229], ["O", 0.4794, 0.4372, 0.4713], ["Ta", 0.3716, 0.3307, 0.498], ["O", 0.6937, 0.699, 0.522], ["O", 0.1327, 0.5666, 0.6181], ["O", 0.9269, 0.6488, 0.5], ["Si", 0.6167, 0.6866, 0.7252], ["Si", 0.1436, 0.6244, 0.9386], ["O", 0.2028, 0.0393, 0.9609], ["O", 0.8479, 0.0474, 0.6853], ["Ta", 0.196, 0.4644, 0.578], ["Ta", 0.8876, 0.9957, 0.7396], ["O", 0.4986, 0.5998, 0.8942], ["Ta", 0.1739, 0.8697, 0.7004], ["O", 0.3662, 0.3821, 0.9879], ["O", 0.3085, 0.4008, 0.6188], ["Ta", 0.3752, 0.5203, 0.7365], ["O", 0.711, 0.526, 0.9494], ["O", 0.3069, 0.5776, 0.8368], ["O", 0.7224, 0.7584, 0.8937], ["Ta", 0.2993, 0.8345, 0.5105], ["Si", 0.0652, 0.6067, 0.494], ["O", 0.7241, 0.0492, 0.9592], ["O", 0.121, 0.1287, 0.4364], ["O", 0.689, 0.2659, 0.8804]]}, "definitions": "The barrier for holes is the channel's valence edge less the insulator's, and that for electrons is the insulator's conduction edge less the channel's. By our own rule, the glass's valence edge passes over one filled level for every 20 anions, which in oxides usually puts it 0.2 to 0.7 eV under the highest, and with nitrogen can put it further. Its conduction edge passes over up to as many empty levels that are spread over fewer than ten atoms.", "run_times": ["r²SCAN and HSE06 on the channel's crystal in our DFT code (8 atoms): 227 s on 16 vCPUs (AMD EPYC).", "melt, quench and vibrations of the glass with PET-MAD, 6 runs (104 atoms): 1,718 to 2,191 s each on 4 vCPUs (AMD EPYC).", "r²SCAN relaxation of the glass in our DFT code, 6 runs (104 atoms): 182 to 539 s each on 16 vCPUs (AMD EPYC, Intel Xeon).", "levels of the glass in our DFT code, once with HSE06 and twice with dielectric-dependent PBE0, 6 runs (104 atoms): 229 to 577 s each on 16 vCPUs (AMD EPYC, Intel Xeon).", "melt and quench of the insulator on the channel with PET-MAD, 10 runs (234 atoms): 808 to 2,080 s each on 16 vCPUs (AMD EPYC).", "r²SCAN relaxation of the stack in our DFT code, 10 runs (234 atoms): 269 to 484 s each on 16 vCPUs (AMD EPYC, Intel Xeon)."]}